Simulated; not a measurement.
{"formula": "RhS4", "space_group": "P2_1/c", "property": "optical response and colour of a metal", "method": {"name": "r²SCAN+rVV10", "program": "dft", "known_error": "In our tests on 21 metals, its reflectance near 633 nm missed the measured one by 4 percentage points in the median, but by 19 to 28 in copper, TiN and AuAl₂, and in an earlier test by 38 in VN."}, "notes": ["The spectrum is that of independent particles, without local fields or spin–orbit coupling. The free electrons' damping isn't calculated, but taken as 0.1 eV. The transitions between bands are smeared by 0.1 eV, and their lifetimes, which would smooth peaks and dips, are left out.", "A reflectance is a flat surface's at normal incidence, and the colour is that of its mirror reflection in daylight. They and ε are means over polarisations. The film is free-standing and has that mean ε, and the sunlight is AM1.5G. The sphere is far smaller than the wavelength, and a value for a range is a mean over photon energy.", "Local fields would change ε most for light polarised perpendicular to its layers.", "The lowest plasmon is taken as the first energy at which ε₁ rises through zero with an ε₂ under 2, or under 5 if that zero is sharp. The strongest peak of energy loss can lie far higher."], "structure": {"cell": {"a": 6.331, "b": 4.655, "c": 6.498, "beta": 90.35}, "sites": [["Rh", "2a", 0, 0, 0], ["S", "4e", 0.1897, 0.1674, 0.7119], ["S", "4e", 0.2777, 0.6768, 0.0449]], "relaxed_in": "r²SCAN+rVV10", "starting_structure": "a calculated one from the Alexandria database"}, "values": {"unscreened_plasma_energy_of_free_electrons_eV": 2.44, "least_unscreened_plasma_energy_over_polarisations_eV": 0.98, "polarisation_of_plasmon_and_onset": "in the direction in which the crystal conducts best", "lowest_plasmon_eV": 1.17, "interband_onset_eV": null, "width_of_clear_window_above_plasmon_eV": 0.0, "reflectance_percent": {"450 nm": 35, "550 nm": 35, "633 nm": 40, "650 nm": 40}, "permittivity_at_633_nm": {"ε1": 4.3, "ε2": 12}, "interband_ε2": {"0.5 eV": 27, "0.75 eV": 13, "1 eV": 6.0, "1.25 eV": 3.3, "1.5 eV": 4.7, "2 eV": 11, "3 eV": 8.8, "5 eV": 6.2}, "colour_CIELAB": {"L*": 67, "a*": 4, "b*": 1, "C*": 4}, "sunlight_absorbed_by_an_opaque_piece_percent": 62, "daylight_through_a_10_nm_film_percent": 44, "width_of_hyperbolic_range_eV": 0.0, "absorption_of_a_small_sphere_in_water_um2_per_um3": {"400 to 700 nm": 14, "700 to 1350 nm": 6.4}, "mean_interband_ε2_from_800_to_2500_nm": 9.0}, "ground_state": {"method": "r²SCAN+rVV10", "program": "dft", "energy_above_hull_meV_per_atom": 84, "magnetic_order": "none"}, "notes_on_the_results": {"notes": ["The free electrons' plasma energy is 2.44 eV (3.4 along b, 2.3 nearly perpendicular to the ab plane and 1.0 at 7° from a). The plasmon is given for light polarised in the direction in which the crystal conducts best. With the transitions between bands, the lowest plasmon lies at 1.17 eV, where that polarisation's ε₁ rises through zero and ε₂, with the free electrons' part, is 4.7. With such a loss a zero counts only if its width is under a fifth of its energy, and this one's width is 0.20 eV, which depends on the assumed damping.", "Up to 8 eV, the mean ε₂ of the transitions between bands has a local peak of 15 at 1.8 eV. For light polarised in the direction in which the crystal conducts best, the ε₂ of the transitions between bands is already over 1 at 0.3 eV, the lowest energy that is looked at, so no onset is given. It is over 1 at the plasmon, so no clear window, in which it would stay under 1, opens there.", "At 633 nm, by axis, ε is 2.0 + 15i at 17° from c, 3.4 + 15i along b and 7.6 + 4.9i at 17° from a. Depending on the polarisation, the reflectance runs from 25 to 47%, a contrast of 22 points.", "Between 0.5 and 5 eV, a small sphere of it in water absorbs with its most prominent peak at 1.11 eV, where its cross-section for each volume is 13 μm² per μm³ and ε is −2.8 + 5.4i for the polarisation that absorbs most. By 5 eV that cross-section has risen further, to 46. The sphere's plasmon needs ε₁ near −3.5 and a small ε₂.", "From 0.3 eV, the lowest energy that is looked at, to 1.16 eV, ε₁ is negative for one polarisation and positive for another, and that is the widest of several such stretches. But to count as hyperbolic it has to be larger in size than ε₂ in both, and no such range is 0.05 eV wide. Within that stretch it comes nearest at 0.99 eV, where ε is −8.5 + 8.6i along b and 5.0 + 5.0i at 13° from a."]}, "run_times": {"this_property": ["r²SCAN+rVV10 single point with independent-particle optics (10 atoms, 300 k-points, 150-point k-mesh for the optics, 108 bands, k·p interpolation between the k-points): 17 s on 16 vCPUs (AMD EPYC)."]}}